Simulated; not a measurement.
{"formula": "K2TlInBr6", "space_group": "R3", "property": "Bader charges", "method": {"name": "r²SCAN+rVV10, with Bader's analysis of the density", "program": "our DFT code", "known_error": "In our tests on over 100 crystals, our DFT code's and VASP's mean charges of an element differed by 0.01 e in the median, and by about 0.3 e at most, in perchlorates, where our DFT code's match a calculation with all the electrons."}, "notes": ["A Bader charge is not an oxidation state: in a salt it's usually smaller, and in an alloy it also counts how the atoms share the space.", "Our own script averages the atoms' charges, and gives any maximum of the density on a bond between two like atoms of a non-metal or metalloid to those atoms.", "The values leave out spin–orbit coupling.", "The remaining notes are on the crystal's structure and ground state.", "Without spin–orbit coupling, the gap in r²SCAN+rVV10 of a halide of Tl or Pb is typically about 10% too narrow."], "values": {"mean_charges_e": {"K": 0.86, "Tl": 0.69, "In": 1.53, "Br": -0.66}, "mean_basin_volumes_Å3": {"K": 22.8, "Tl": 31.5, "In": 15.3, "Br": 41.9}}, "structure": {"cell": {"a": 7.972, "c": 19.447}, "sites": [["K", "3a", 0, 0, 0], ["K", "3a", 0, 0, 0.486], ["Tl", "3a", 0, 0, 0.2109], ["In", "3a", 0, 0, 0.703], ["Br", "9b", 0.032, 0.4133, 0.4458], ["Br", "9b", 0.0778, 0.6968, 0.2863]], "relaxed_in": "r²SCAN+rVV10", "starting_structure": "a calculated one from the Alexandria database"}, "ground_state": {"method": "r²SCAN+rVV10", "program": "our DFT code", "energy_above_hull_meV_per_atom": 33, "magnetic_order": "none"}, "notes_on_the_results": {"notes": ["The basins leave out 4% of the cell, where the density is under 0.001 electrons per bohr³."]}, "run_times": {"this_property": ["Our DFT code, r²SCAN+rVV10 single point with Bader charges (10 atoms, 5×5×5 k-mesh): 58 s on 4 vCPUs (Intel Xeon)."]}}